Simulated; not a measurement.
{"formula": "BaCa3Pt", "space_group": "Pm-3m", "property": "orbital make-up of the electronic states", "method": {"name": "r²SCAN, with Löwdin's projections of the states", "program": "our DFT code", "known_error": "In our tests on 61 crystals, our DFT code and VASP agreed within 0.05 eV on a centre and 1 point on a share nine times in ten, but another choice of orbitals often changes a share by 10 to 60% of itself, and typically moves a centre by 0.1 eV, or by 0.3 for an early metal's d and 0.7 for a metal's p."}, "notes": ["Our DFT code projects the states on free atoms' orbitals, made orthogonal by Löwdin's method, and our own script averages over energy, so counts and shares are approximate.", "A shell's centre is the mean energy of the middle 80% of its filled states, over all its element's atoms, and its marks are the means around their 10% and 90% points. Its count includes its share of the bonds, so a formally empty shell has one too.", "Energies are from the Fermi level, and states are counted down to −12 eV, or −17 for Ba 5p. A shell may have gaps between its marks, so its centre is a mean and needn't be a level. Weight in a distant band can pull a mark far out, and the centre too.", "Densities of states are of both spins, and are converged to about 5%, except beside narrow peaks and in dips. Those at the Fermi level are averaged over about 0.1 eV, so beside a steep edge they take in its tail.", "The rest of the states lies in shells that aren't named, such as most elements' outer s, or in no orbital, as between the atoms. Most metals' empty p shells aren't projected on, so their neighbours' counts and shares take in part of that weight.", "The empty d shells of Ba and Ca are projected on for the shares, and not for the counts.", "The d shells of Ba and Ca are wide enough to take in part of the neighbours' states, so their weight at the Fermi level can be too high.", "These states are calculated without spin–orbit coupling, which would split Ba 5p and Pt 5d.", "The remaining notes are on the crystal's structure and ground state.", "r²SCAN can give a metal moments that are too large, or that the real one lacks, and can choose the wrong order."], "values": {"filled_shells": {"Ba 5p": {"electrons_per_atom": 6.0, "centre_eV": -14.8, "lower_mark_eV": -14.9, "upper_mark_eV": -14.7}, "Pt 5d": {"electrons_per_atom": 9.6, "centre_eV": -3.02, "lower_mark_eV": -3.2, "upper_mark_eV": -2.8}}, "states_at_the_fermi_level_per_eV_per_atom": 0.62, "mean_states_per_eV_per_atom_in_ranges_from_the_fermi_level": {"−1.5 to 0 eV": 0.62, "−0.3 to 0 eV": 0.55, "0 to 0.3 eV": 0.6, "0 to 1.5 eV": 1.05}, "shares_at_the_fermi_level_percent": {"Ba 5d": 36, "Ca 3d": 34, "Pt 5d": 2, "the rest": 28}, "states_at_the_fermi_level_per_eV_per_atom_of_its_element": {"Ba 5d": 1.12, "Ca 3d": 0.35, "Pt 5d": 0.049}}, "structure": {"cell": {"a": 5.76}, "sites": [["Ba", "1a", 0, 0, 0], ["Ca", "3c", 0, 0.5, 0.5], ["Pt", "1b", 0.5, 0.5, 0.5]], "relaxed_in": "r²SCAN", "starting_structure": "a calculated one from the Alexandria database"}, "ground_state": {"method": "r²SCAN", "program": "our DFT code", "energy_above_hull_meV_per_atom": 32, "magnetic_order": "ferromagnetic"}, "notes_on_the_results": {"notes": ["Within 1.5 eV of the Fermi level the density of states, per eV and atom and averaged over about 0.1 eV, is highest (1.63) at +1.35 eV. Within 1.5 eV of the Fermi level it is lowest (0.40) at −0.30 eV."]}, "run_times": {"this_property": ["Our DFT code, r²SCAN single point with density of states, 2 runs (5 atoms, 6×6×6 k-mesh, 12×12×12 k-mesh for the density of states, spin-polarised): 58 to 59 s each on 4 vCPUs (Intel Xeon).", "Our DFT code, r²SCAN single point with density of states, 4 runs (5 atoms, 10×10×10 k-mesh, 12×12×12 k-mesh for the density of states, spin-polarised): 24 to 42 s each on 16 vCPUs (Intel Xeon), summing to 2.3 min.", "Together these used 45 vCPU-minutes.", "Of these, the runs added for the analysis of the shells (methods run: r²SCAN) used 24 vCPU-minutes.", "Of these, the runs added for the analysis of the Fermi level (methods run: r²SCAN) used 20 vCPU-minutes.", "A calculation may also rest on runs that weren't added for it."]}}